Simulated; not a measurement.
{"formula": "Ca2Ag5Zn12", "space_group": "R-3m", "property": "plasma frequency and Fermi velocity", "method": {"name": "r²SCAN", "program": "The DFT code and BoltzTraP2 26.3.1", "known_error": "In our tests on 28 metals, its plasma frequencies missed the measured ones by 13% in the median and were mostly too high, most of all in the magnets Fe and FeSn, at 1.7 and 2.6 times the measured."}, "notes": ["The sums over the Fermi surface are at 300 K, without spin–orbit coupling. The plasma frequency is Drude's, unscreened. All electrons are taken to have one mean free path λ, which isn't calculated. Correlations that make electrons heavier are left out."], "caution": "Some of these results are doubtful; see the notes after them.", "values": {"plasma_frequency_eV": 4.72, "rms_fermi_velocity_1e5_m_per_s": 6.69, "resistivity_times_mean_free_path_1e-16_ohm_m2": 16.5, "lowest_plasma_frequency_eV": 4.57, "highest_plasma_frequency_eV": 5.02, "resistivity_times_mean_free_path_along_best_axis_1e-16_ohm_m2": 15.3, "resistivity_times_mean_free_path_along_worst_axis_1e-16_ohm_m2": 17.1}, "structure": {"cell": {"a": 9.185, "c": 13.248}, "sites": [["Ca", "6c", 0, 0, 0.3404], ["Ag", "6c", 0, 0, 0.1025], ["Ag", "9d", 0.5, 0, 0.5], ["Zn", "18f", 0.2999, 0, 0], ["Zn", "18h", 0.1612, 0.8388, 0.4881]], "relaxed_in": "r²SCAN", "starting_structure": "a calculated one from the Alexandria database"}, "ground_state": {"method": "r²SCAN", "program": "dft", "energy_above_hull_meV_per_atom": 36, "magnetic_order": "none"}, "notes_on_the_results": {"notes": ["The plasma frequency is 4.57 eV in the ab plane and 5.02 along c, with a root mean square of 4.72. On their own k-mesh, these sums have 0.32 states per eV and atom at the Fermi level.", "The resistivity times λ is 17.1 × 10⁻¹⁶ Ω m² in the ab plane and 15.3 along c, with a harmonic mean of 16.5.", "A check of the slopes at some points suggests that the interpolation makes the plasma frequency about 4% too low."]}, "run_times": {"this_property": ["r²SCAN single point with band energies, 29 runs (19 atoms, 175 k-points): from 9 s (bands at 35 k-points) to 6.1 min (bands at 965 k-points) on 16 vCPUs, summing to 49 min.", "BoltzTraP2, band interpolation and Boltzmann transport, 5 runs (19 atoms, 9 bands): from 3 s (35 irreducible k-points) to 15 s (1,353 irreducible k-points) on 4 vCPUs (Intel Xeon), summing to 40 s.", "BoltzTraP2, band interpolation and Boltzmann transport, 2 runs (19 atoms, 9 bands): 79 s (3,984 irreducible k-points) and 13 min (12,546 irreducible k-points) on 32 vCPUs.", "Together these used 21 vCPU-hours."]}}